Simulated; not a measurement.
{"formula": "BaIn2F8", "space_group": "C2/m", "property": "lattice thermal conductivity", "of": {"temperature_K": 300}, "method": {"name": "the phonons' Boltzmann equation with three-phonon, four-phonon and isotope scattering, and wave-like tunnelling between branches, on forces from r²SCAN", "program": "The DFT code, phono3py 4.13 and FourPhonon 1.3, with our own scripts for the force constants", "known_error": "In our test of r²SCAN near 300 K on 7 crystals with such strongly damped phonons, it was typically a factor of 1.4 from the measured value, and mostly too low."}, "notes": ["The crystal is taken as perfectly ordered, and any mixing of its elements on one kind of site, as in a solid solution, would usually lower the conductivity, and greatly if their masses differ widely.", "The conductivity is a mean over directions, for the perfect lattice as it is at 0 K, whether or not that survives to this temperature.", "The force constants were fitted to the forces in 128 randomly displaced supercells, with Born charges found by perturbation theory with r²SCAN.", "The strongest bonds set the cubic forces' share, which says little of a loosely held atom.", "The carriers' medians are weighted by the heat that each mode carries, and that of the free path needn't be the product of the other two. These medians follow whichever modes still carry the heat, so more scattering can raise them.", "Branches are counted from the lowest at each wavevector.", "The phonons' mesh has 770 wavevectors, and a listed mode's share of the heat is that of all its equivalent wavevectors together. The modes nearest Γ also stand for the longer waves that the mesh misses, so their shares, and those of the lowest frequencies, depend on the mesh.", "Tunnelling between branches is in the conductivity, and is left out of the shares of the heat and of the medians.", "An element's sites are numbered in the order in which the structure lists them.", "Wavevectors q are in the reciprocal axes of the conventional cell. After ≡ comes the shortest equivalent one.", "The remaining notes are on the crystal's structure and ground state.", "The gap of a halide in r²SCAN is typically 25 to 35% too narrow, by our tests."], "caution": "Some of these results are doubtful; see the notes after them.", "structure": {"cell": {"a": 6.734, "b": 10.263, "c": 4.159, "beta": 98.75}, "sites": [["Ba", "2a", 0, 0, 0], ["In", "4h", 0, 0.3256, 0.5], ["F", "4g", 0, 0.2648, 0], ["F", "4i", 0.3978, 0, 0.2272], ["F", "8j", 0.1882, 0.1415, 0.5608]], "relaxed_in": "r²SCAN", "starting_structure": "a calculated one, made by putting other elements into a structure from the Materials Project or the Crystallography Open Database and relaxing it with the learned potential PET-OMat"}, "values": {"conductivity_W_per_m_K": 3.0, "conductivity_by_axis_W_per_m_K": {"a": 3.1, "b": 2.4, "c": 3.5}, "principal_conductivities_W_per_m_K": [2.4, 2.9, 3.6], "isotopically_pure_conductivity_W_per_m_K": 3.0, "conductivity_in_100_nm_grains_W_per_m_K": 2.5, "conductivity_by_axis_within_one_100_nm_grain_W_per_m_K": {"a": 2.6, "b": 2.0, "c": 3.0}, "frequency_below_which_heat_is_carried_in_100_nm_grains_cm-1": {"50%": 74, "90%": 222}, "percent_of_heat_by_the_lowest_three_branches_in_100_nm_grains": 64, "lattice_thermal_diffusivity_mm2_per_s": 1.1, "isochoric_heat_capacity_MJ_per_m3_K": 2.79, "heat_carriers": {"median_free_path_nm": 11, "median_speed_km_per_s": 2.6, "median_lifetime_ps": 3.8, "percent_of_heat_capacity_that_carries_half_the_heat": 1.3}, "frequency_below_which_heat_is_carried_cm-1": {"50%": 61, "90%": 194}, "percent_of_heat_by_frequency_cm-1": {"0 to 50": 35, "50 to 100": 37, "100 to 150": 14, "150 to 200": 4, "200 to 250": 3, "250 to 300": 2, "over 300": 5}, "percent_of_heat_by_branch": {"1": 19, "2": 27, "3": 24, "4": 3, "5": 3, "6": 4, "7 to 33": 20}, "modes_that_carry_the_most_heat": [{"branch": 3, "at": "q = (0, 0, 1/11)", "equivalent_wavevectors": 2, "frequency_cm-1": 38, "speed_km_per_s": 5.1, "lifetime_ps": 16, "percent_of_heat": 2.5}, {"branch": 3, "at": "q = (1/7, 0, 0)", "equivalent_wavevectors": 2, "frequency_cm-1": 41, "speed_km_per_s": 5.5, "lifetime_ps": 13, "percent_of_heat": 2.3}, {"branch": 3, "at": "q = (0, 1/5, 1/11)", "equivalent_wavevectors": 4, "frequency_cm-1": 51, "speed_km_per_s": 5.0, "lifetime_ps": 9.2, "percent_of_heat": 2.3}, {"branch": 3, "at": "q = (0, 1/5, 0)", "equivalent_wavevectors": 2, "frequency_cm-1": 35, "speed_km_per_s": 5.3, "lifetime_ps": 14, "percent_of_heat": 2.1}, {"branch": 2, "at": "q = (1/7, 0, 0)", "equivalent_wavevectors": 2, "frequency_cm-1": 20, "speed_km_per_s": 2.9, "lifetime_ps": 43, "percent_of_heat": 2.0}, {"branch": 2, "at": "q = (0, 0, 1/11)", "equivalent_wavevectors": 2, "frequency_cm-1": 21, "speed_km_per_s": 2.9, "lifetime_ps": 38, "percent_of_heat": 1.9}, {"branch": 3, "at": "q = (1/7, 0, −1/11)", "equivalent_wavevectors": 2, "frequency_cm-1": 53, "speed_km_per_s": 5.4, "lifetime_ps": 11, "percent_of_heat": 1.7}, {"branch": 2, "at": "q = (1/7, 1/5, 0)", "equivalent_wavevectors": 4, "frequency_cm-1": 31, "speed_km_per_s": 3.3, "lifetime_ps": 14, "percent_of_heat": 1.4}], "heat_capacity_weighted_anharmonic_linewidth_percent_of_frequency": 4.5, "cubic_forces_at_classical_thermal_displacements_percent_of_harmonic": 18, "four_phonon_percent_of_heat_carrying_phonons_scattering": 6, "tunnelling_percent_of_conductivity": 17}, "ground_state": {"method": "r²SCAN", "program": "dft", "energy_above_hull_meV_per_atom": 0, "magnetic_order": "none"}, "notes_on_the_results": {"notes": ["The direction of the lowest principal value lies along b.", "The conductivity would be 6% higher without four-phonon scattering, and unchanged in the relaxation-time approximation.", "Our own correction for the longest sound waves, which phono3py's mesh samples poorly, gives 10% of the conductivity.", "The grains' walls are taken to scatter every phonon. The conductivity in grains includes 0.50 W/(m K) of tunnelling, which was calculated again with the walls' scattering added to the modes' widths. The values by axis within one grain include tunnelling.", "Tunnelling isn't calculated again for the mean values without four-phonon scattering and with one isotope of each element, but is held at 0.50 W/(m K).", "By the fitted force constants, the lowest optical mode at Γ is 95 cm⁻¹, moving the atoms mostly along c, with 72% of its kinetic energy on Ba and 19% on In; and the lowest mode of the waves that double the cell, at the zone-boundary point q = (1, 0, 0) ≡ (0, 1, 0), is 54 cm⁻¹, with 59% of its kinetic energy on Ba, 23% on In and 18% on F (10% on F2). A mode can be low because its atoms are heavy, so these shares needn't show which atom is held most loosely.", "At 300 K its phonons are strongly damped. Heat then also shifts their frequencies, which is left out, and can change the value by a third or more.", "A separate calculation of its harmonic spectrum, by frozen waves, found no imaginary mode at its own wavevectors."]}, "run_times": {"this_property": ["Drawing of randomly displaced supercells: 2 s on 4 vCPUs (AMD EPYC).", "r²SCAN single point, 104 runs: from 7 s (33 atoms, 2×2×2 k-mesh) to 22 s (55 atoms, 6 k-points) on 4 vCPUs (AMD EPYC), summing to 23 min.", "r²SCAN single point, 28 runs (55 atoms): from 5 s to 11 s (both of those: 2×2×2 k-mesh) on 16 vCPUs (AMD EPYC), summing to 4.0 min.", "r²SCAN DFPT permittivity and Born charges with their ground state (11 atoms, 72 k-points, further k-points of its own for the field's response): 19 s on 16 vCPUs (AMD EPYC).", "phono3py and FourPhonon, phonon Boltzmann transport with three-phonon scattering and randomly sampled four-phonon processes, after a fit of force constants to given forces (11 atoms, 770 three-phonon q-points): 5.5 min on 16 vCPUs (AMD EPYC).", "Together these used 4.1 vCPU-hours."]}}